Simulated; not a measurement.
{"formula": "CoFeAlO4", "space_group": "P4_1", "property": "relaxed structure and formation energy", "method": {"name": "r²SCAN+U (U = 2.3 eV on Co and 2.5 eV on Fe)", "program": "dft", "known_error": "On oxides and halides with a U in our tests, it missed measured formation enthalpies by 0.03 eV per atom and volumes by 1% on average. Its competing phases and elements may have used any of our builds. Put on one zero, their energies agreed within 0.13 meV per atom in nine of ten, but about one magnetic run in fifty ended in another state."}, "notes": ["A learned potential took the relaxation's first steps, and DFT finished it. No distortion of lower symmetry was looked for, except any that an order of spins or orbitals brings, so the crystal may be unstable against one.", "The hull is built from a list of measured and predicted phases of these elements, in the same method. Most of those were relaxed by a learned potential and then loosely by DFT, which in a few left the potential's cell as it was.", "The energies of the metals with a U, and of O₂, F₂ and Cl₂, each have a shift that is fitted to measured formation enthalpies.", "A label such as O1 counts that element's sites, in the structure's order.", "The formation energy is relative to Co's fitted energy, Fe's fitted energy, fcc Al and O₂'s fitted energy.", "Our list of phases has no other structure of this formula, so none was compared.", "In our tests on oxides, the gap in r²SCAN with a U missed measured ones by 0.5 eV on average, and was about as often too wide as too narrow.", "r²SCAN+U can choose the wrong magnetic order, or give one to a crystal that really has none.", "With a U, an order of the d orbitals can distort a crystal far more than it really does."], "caution": "Some of these results are doubtful; see the notes after them.", "values": {"formation_energy_eV_per_atom": -2.15, "energy_above_hull_meV_per_atom": 67, "band_gap_eV": 1.82, "gap_is_direct": false, "least_direct_gap_eV": 1.85, "density_g_per_cm3": 4.84, "volume_Å3_per_atom": 10.09, "magnetic_order": "ferromagnetic", "kind_of_order_is_decided_in_this_method": true, "net_moment_μB_per_formula_unit": 8.0, "dimensions_of_bonding": 3, "is_polar": false, "nearest_neighbours_Å": {"Al–O": 1.79, "Fe–O": 2.0, "Co–O": 2.07}, "neighbours": {"Co": "6 O at 2.07 to 2.13 Å [CoO₆ octahedron, angles 87 to 94°]", "Fe": "6 O at 2.00 to 2.06 Å [FeO₆ octahedron, angles 86 to 93°]", "Al": "4 O (2 at 1.79, 1 at 1.80 and 1 at 1.81 Å) [AlO₄ tetrahedron]", "O1 and O2": "1 Al at 1.79 Å, 1 Fe at 2.00 Å and 2 Co at 2.07 to 2.11 Å", "O3 and O4": "1 Al at 1.80 to 1.81 Å, 2 Fe at 2.02 to 2.06 Å and 1 Co at 2.11 to 2.13 Å"}, "shortest_distances_of_other_pairs_Å": {"Co–Co": 2.88, "Co–Fe": 2.89, "Fe–Fe": 2.98, "Fe–Al": 3.39, "Co–Al": 3.43, "Al–Al": 3.53}, "lowest_mixture_of_other_formulas": [{"formula": "CoAl2O4", "space_group": "Fd-3m", "share_of_atoms": 0.5, "formation_energy_eV_per_atom": -2.834, "structure_is_from": "the Materials Project"}, {"formula": "CoFe2O4", "space_group": "Imma", "share_of_atoms": 0.5, "formation_energy_eV_per_atom": -1.6, "structure_is_from": "the Materials Project"}], "energy_above_that_mixture_meV_per_atom": 67}, "measured": ["Measured on CoFeAlO4 (spinel, Fd-3m): saturation moment per atom 0.133 μB (0 K)."], "structure": {"cell": {"a": 5.853, "c": 8.244}, "sites": [["Co", "4a", 0.001, 0.2431, 0], ["Fe", "4a", 0.2402, 0.4994, 0.7524], ["Al", "4a", 0.2539, 0.2556, 0.3764], ["O", "4a", 0.0003, 0.2569, 0.2553], ["O", "4a", 0.003, 0.74, 0.2476], ["O", "4a", 0.256, 0.5048, 0.5054], ["O", "4a", 0.2601, 0.498, 0.9967]], "relaxed_in": "r²SCAN+U (U = 2.3 eV on Co and 2.5 eV on Fe)", "before_relaxation": {"source": "a calculated one from the Open Quantum Materials Database", "space_group": "P4_122", "cell": {"a": 5.839, "c": 8.208}, "sites": [["Co", "4a", 0, 0.2445, 0], ["Fe", "4b", 0.5, 0.2418, 0], ["Al", "4c", 0.2544, 0.2544, 0.375], ["O", "8d", 0.0018, 0.2584, 0.2522], ["O", "8d", 0.258, 0.4969, 0.9954]]}}, "notes_on_the_results": {"notes": ["The crystal's structure is within 0.1 Å of space group P4_122.", "The crystal's relaxation began in space group P4_122 with 28 atoms in the primitive cell, and didn't keep that symmetry.", "Through its 6 O, Co shares edges with 2 Co and 4 Fe, and corners with 6 Al. Through its 6 O, Fe shares edges with 4 Co and 2 Fe, and corners with 6 Al. Through its 4 O, Al shares corners with 6 Co and 6 Fe.", "Occupations of the d shells' natural orbitals, out of 1 for each spin, with U = 2.3 eV on Co and 2.5 eV on Fe: Co, majority 1.00 × 5 and minority 0.98, 0.97, 0.14, 0.12, 0.05; Fe, majority 1.00 × 3, 0.99 × 2 and minority 0.26 × 2, 0.09 × 2, 0.07.", "The electrons with a U may settle in several states, and this is the lowest that a search found in this cell. The orbitals with a U have less symmetry than the starting structure, and the atoms were free to follow.", "The band gap is indirect, from a point near k = (0.5, 0.5, 0.38) to a point near k = (0.13, 0.2, 0). Both edges of the gap belong to the minority spin. The least direct gap within one spin lies at M. Here k is in the reciprocal axes of the conventional cell."]}, "run_times": {"relaxation_and_ground_state": ["The learned potential PET-OMat, first guess at the structure, which DFT may not use (28 atoms): 7 s on 4 vCPUs (Intel Xeon).", "r²SCAN+U single point, 10 runs (28 atoms): from 11 s (36 k-points, light settings) to 51 s (36 k-points, spin-polarised) on 4 vCPUs (Intel Xeon), summing to 5.0 min.", "r²SCAN+U single point, 9 runs (spin-polarised, light settings): from 15 s to 33 s (both of those: 56 atoms, 16 k-points) on 16 vCPUs (Intel Xeon), summing to 3.4 min.", "r²SCAN+U search for the lowest filling of the orbitals, 3 runs (28 atoms, 8 k-points, spin-polarised, light settings): 32 s to 9.0 min each on 4 vCPUs (Intel Xeon), summing to 13 min.", "r²SCAN+U relaxation, 8 runs (28 atoms): from 11 s (36 k-points, 8 steps) to 2.1 min (150 k-points, spin-polarised, 2 steps) on 16 vCPUs, summing to 5.4 min.", "r²SCAN+U single point with band energies, 2 runs (28 atoms, 150 k-points, spin-polarised): 62 s (bands at 29 k-points) and 69 s (bands at 54 k-points) on 16 vCPUs (Intel Xeon).", "Together these used 4.1 vCPU-hours."]}}